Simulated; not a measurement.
{"formula": "SrCrO(AsO4)", "space_group": "C2/c", "property": "electric field gradients and quadrupole couplings", "method": {"name": "r²SCAN+U (U = 1 eV on Cr)", "program": "dft", "known_error": "In our tests on 74 crystals, none a known magnet or with a U, 83 quadrupole couplings lay typically 10% from the measured ones, but small ones can be far off, and in four salts with nearly degenerate d orbitals Fe's Mössbauer splittings were mostly 1.6 to 3 times too large."}, "notes": ["The gradients are for atoms at rest. Vzz is the tensor's principal value of largest size. A coupling is the size of eQVzz/h, for the isotope's tabulated quadrupole moment Q (Stone, IAEA, INDC(NDS)-0833, 2021). A site's number counts its element's sites in the structure's order.", "The gradients are those of the magnetic state, whose order, uneven filling of the orbitals or slight distortion can give a site a gradient or an asymmetry that the structure's symmetry forbids. Where it makes a site's atoms differ, the largest is given. An NQR line leaves out the hyperfine field of that order, which would split it.", "The remaining notes are on the crystal's structure and ground state.", "In our tests on oxides, the gap in r²SCAN with a U missed measured ones by 0.5 eV on average, and was about as often too wide as too narrow.", "r²SCAN+U can choose the wrong magnetic order, or give one to a crystal that really has none."], "values": {"sites": {"Sr": {"Vzz_1e21_V_per_m2": 10.6, "asymmetry": 0.57, "isotope": "87Sr", "quadrupole_coupling_size_MHz": 78.2, "highest_NQR_line_MHz": 12.7}, "Cr": {"Vzz_1e21_V_per_m2": -15.6, "asymmetry": 0.18, "isotope": "53Cr", "quadrupole_coupling_size_MHz": 56.6, "highest_NQR_line_MHz": 28.4}, "As": {"Vzz_1e21_V_per_m2": 1.56, "asymmetry": 0.46, "Vzz_axis": "at 38° to its shortest bond (to O)", "isotope": "75As", "quadrupole_coupling_size_MHz": 11.7, "highest_NQR_line_MHz": 6.06}, "O1": {"Vzz_1e21_V_per_m2": 5.32, "asymmetry": 0.03, "isotope": "17O", "quadrupole_coupling_size_MHz": 3.29, "highest_NQR_line_MHz": 0.988}, "O2": {"Vzz_1e21_V_per_m2": 12.9, "asymmetry": 0.24, "isotope": "17O", "quadrupole_coupling_size_MHz": 7.98, "highest_NQR_line_MHz": 2.37}, "O3": {"Vzz_1e21_V_per_m2": 13.4, "asymmetry": 0.2, "isotope": "17O", "quadrupole_coupling_size_MHz": 8.31, "highest_NQR_line_MHz": 2.47}}}, "structure": {"cell": {"a": 6.819, "b": 9.055, "c": 7.138, "beta": 113.54}, "sites": [["Sr", "4e", 0, 0.3276, 0.25], ["Cr", "4a", 0, 0, 0], ["As", "4e", 0, 0.6875, 0.25], ["O", "4e", 0, 0.0666, 0.25], ["O", "8f", 0.1022, 0.2078, 0.6134], ["O", "8f", 0.1838, 0.425, 0.9219]], "relaxed_in": "r²SCAN+U (U = 1 eV on Cr)", "starting_structure": "a calculated one from the Alexandria database"}, "ground_state": {"method": "r²SCAN+U", "program": "dft", "energy_above_hull_meV_per_atom": 63, "magnetic_order": "antiferromagnetic"}, "notes_on_the_results": {"notes": ["By Löwdin's projections, As's p orbital along the axis of Vzz holds 0.66 electrons, and the two across it 0.67 each on average. These counts move charge from anions to cations, so they compare only between sites with like neighbours, and to about 0.03 electron. In our tests an imbalance of under 0.2 electron followed the gradient poorly."]}, "run_times": {"this_property": ["r²SCAN+U single point with electric field gradients (32 atoms, 100 k-points, spin-polarised): 35 s on 16 vCPUs (Intel Xeon).", "r²SCAN+U single point (32 atoms, 100 k-points, spin-polarised): 42 s on 16 vCPUs (AMD EPYC).", "Together these used 21 vCPU-minutes."]}}